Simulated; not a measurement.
{"material": "amorphous Ga₂₀Ge₁₈S₅₀Se₁₂", "nominal_atomic_percent": {"Ga": 20.0, "Ge": 18.0, "S": 50.0, "Se": 12.0}, "how_its_cells_were_made": "A learned potential (a NEP) cooled 6 melts of about 100 atoms (starting temperature 1200 K) at 0.7 K/ps, under 0.3 GPa, and another, PET-MAD, annealed them. VASP, in r²SCAN+rVV10 without spin, then relaxed each glass's atoms and volume at 0 K. The melts were cooled under a load, which was chosen to bring six trial glasses near their measured densities. So fast a quench leaves more disorder than a real glass has, and the composition may really crystallise or unmix.", "cell": "Number 2 of 6. One cell's values scatter about the glass's.", "atoms_in_the_cell": {"Ga": 20, "Ge": 18, "S": 50, "Se": 12}, "structure": {"method": "A learned potential's quench, last relaxed in r²SCAN+rVV10 by our DFT code.", "cubic_cell_side_angstrom": 13.652, "positions_angstrom": {"Ga": [[10.81, 0.3, 2.58], [9.7, 12.59, 0.07], [10.0, 11.16, 7.13], [9.3, 7.92, 4.92], [9.26, 2.62, 0.47], [2.1, 4.6, 8.31], [7.05, 2.83, 3.78], [10.58, 5.61, 13.15], [5.47, 8.53, 5.67], [4.92, 5.62, 2.68], [12.93, 2.97, 4.16], [13.06, 9.52, 5.56], [3.39, 7.78, 0.22], [4.56, 4.62, 5.66], [4.42, 10.13, 11.34], [7.1, 10.12, 8.76], [13.17, 5.6, 10.66], [7.26, 13.49, 1.71], [7.56, 0.68, 11.31], [12.83, 13.1, 5.49]], "Ge": [[1.26, 7.9, 8.87], [2.6, 1.27, 5.48], [6.54, 8.41, 2.25], [5.36, 10.89, 1.1], [9.59, 6.64, 10.32], [9.71, 11.35, 10.49], [1.84, 0.77, 9.23], [12.44, 6.9, 3.32], [4.11, 9.94, 8.02], [9.52, 1.47, 5.68], [8.1, 4.69, 6.32], [0.1, 7.01, 13.65], [1.62, 0.82, 12.65], [7.44, 4.57, 11.43], [12.39, 6.42, 7.52], [0.82, 0.27, 2.51], [4.41, 2.51, 11.39], [12.11, 1.4, 10.83]], "S": [[5.32, 4.43, 12.1], [2.22, 13.11, 10.99], [9.19, 12.36, 2.38], [7.47, 0.95, 5.01], [1.0, 12.95, 0.51], [2.27, 13.1, 3.87], [6.85, 6.34, 1.74], [8.41, 6.33, 12.46], [4.36, 6.74, 4.73], [7.89, 5.29, 9.44], [13.52, 5.72, 1.81], [5.7, 8.28, 8.01], [8.18, 9.72, 10.66], [12.6, 12.7, 3.2], [12.93, 7.76, 9.87], [7.52, 12.88, 13.09], [8.94, 13.35, 9.84], [6.11, 4.09, 7.15], [13.29, 0.69, 9.04], [1.38, 8.82, 0.07], [4.84, 3.48, 3.63], [5.19, 11.34, 9.46], [10.75, 9.66, 5.57], [4.35, 9.12, 2.16], [13.48, 4.51, 8.61], [0.38, 2.44, 2.27], [0.66, 7.7, 6.71], [11.12, 4.71, 11.09], [5.66, 1.15, 10.21], [2.6, 2.87, 9.95], [13.64, 2.25, 12.29], [3.46, 1.93, 13.32], [3.96, 10.26, 5.87], [8.3, 4.63, 4.15], [7.33, 9.84, 0.75], [10.3, 4.35, 1.29], [10.85, 0.94, 0.37], [1.01, 5.5, 12.29], [0.15, 11.38, 6.51], [7.27, 2.11, 1.54], [11.21, 10.86, 8.96], [10.72, 13.38, 6.48], [8.67, 2.67, 11.87], [10.62, 2.18, 3.81], [2.45, 4.11, 6.2], [7.26, 9.13, 4.31], [0.08, 8.67, 3.61], [5.48, 12.52, 2.59], [2.94, 13.63, 7.53], [8.77, 6.79, 6.82]], "Se": [[0.08, 1.64, 5.99], [3.04, 6.47, 9.35], [3.24, 5.6, 1.09], [4.14, 11.78, 12.98], [11.57, 7.77, 13.19], [4.9, 7.99, 12.0], [9.64, 3.12, 7.35], [2.17, 10.02, 9.39], [7.69, 11.3, 6.85], [10.2, 7.5, 2.79], [12.23, 5.15, 5.0], [11.06, 11.23, 12.42]]}}, "density": {"method": "The volume that VASP's r²SCAN+rVV10 gave after the learned potential's quench.", "known_error": "It was about 4% under the measured density in 32 chalcogenide glasses and films.", "g_per_cm3": 3.43}, "thermal_conductivity": {"method": "Calculated by the harmonic theory of Allen and Feldman, in r²SCAN+rVV10 without spin, by our plane-wave PAW DFT code. That relaxed the cell's atoms again at its volume, to 0.003 eV/Å, and found its force constants by perturbation theory, at 420 eV and Γ. They were interpolated to 4×4×4 wavevectors, with the long-ranged forces of the Born charges. A mode's diffusivity sums its couplings to the others by the heat flux, and we gave that sum's delta function a Gaussian's standard deviation of 0.6 meV, which is four spacings of the lower half of the modes. The modes have Bose–Einstein statistics, and the structure is frozen at every temperature. Anharmonicity, the long free paths of sound waves, any electrons' heat and a film's interfaces are left out.", "known_error": "It usually reads low, and it failed its check on changes. For about 35 chalcogenide glasses and films at room temperature, it gave a median of about 0.75 of the measured value, and 0.6 to 1.15 for eight in ten. Most bulk selenides read about 0.7, as did Ge₂Sb₂Te₅, the best-measured film, while one laboratory's films and two Te-rich glasses mostly read high. It followed the changes among bulk Ge–Ga–Se glasses, but among like tellurides it did worse than assuming none. Other temperatures are unchecked, and many such glasses soften or crystallise below 600 K.", "at_300_k_w_per_m_k": 0.237, "along_x_y_and_z_at_300_k_w_per_m_k": [0.234, 0.204, 0.273], "by_temperature_w_per_m_k": {"100 K": 0.189, "150 K": 0.213, "200 K": 0.225, "250 K": 0.232, "300 K": 0.237, "400 K": 0.242, "500 K": 0.244, "600 K": 0.245}}, "dielectric_response": {"method": "Perturbation theory in r²SCAN+rVV10 by our DFT code, on one shifted k-point, with the ions' part from the harmonic modes at Γ. One soft mode can dominate that part in a cell.", "known_error": "These weren't checked against measurements, and defect levels in a quenched cell's gap can inflate them. In 99 chalcogenide cells the electronic constant was a median 6% above that of a method in VASP, and the static one 9%.", "electronic_dielectric_constant": 5.4, "static_dielectric_constant": 9.69, "mean_born_charges_e": {"Ga": 2.48, "Ge": 2.54, "S": -1.6, "Se": -1.28}}, "run_times": ["r²SCAN+rVV10 relaxation, perturbation theory with a field and Allen–Feldman sums in our DFT code (100 atoms): 2,105 s on 16 vCPUs (AMD EPYC)."]}